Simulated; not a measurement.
{"formula": "MgHf2CoIr2Al2", "space_group": "P-4m2", "property": "plasma frequency and Fermi velocity", "method": {"name": "r²SCAN", "program": "The DFT code and BoltzTraP2 26.3.1", "known_error": "In our tests on 28 metals, its plasma frequencies missed the measured ones by 13% in the median and were mostly too high, most of all in the magnets Fe and FeSn, at 1.7 and 2.6 times the measured."}, "notes": ["BoltzTraP2 interpolated the bands from 540 irreducible k-points. The sums over the Fermi surface are at 300 K, without spin–orbit coupling. The plasma frequency is Drude's, unscreened. All electrons are taken to have one mean free path λ, which isn't calculated. Correlations that make electrons heavier are left out.", "These are the figures of the magnetic order that is given, and can change much with that order.", "The remaining notes are on the crystal's structure and ground state.", "r²SCAN puts the magnetic metals Cr, Fe and Co too low in energy beside many of their compounds, so one that has been made can seem unstable, most of all where that element is among its competing phases.", "r²SCAN can give a metal moments that are too large, or that the real one lacks, and can choose the wrong order."], "structure": {"cell": {"a": 4.441, "c": 6.351}, "sites": [["Mg", "1a", 0, 0, 0], ["Hf", "2g", 0, 0.5, 0.2607], ["Co", "1c", 0.5, 0.5, 0.5], ["Ir", "1b", 0.5, 0.5, 0], ["Ir", "1d", 0, 0, 0.5], ["Al", "2g", 0, 0.5, 0.7402]], "relaxed_in": "r²SCAN", "starting_structure": "a calculated one from the Open Quantum Materials Database"}, "values": {"plasma_frequency_eV": 2.68, "rms_fermi_velocity_1e5_m_per_s": 3.42, "resistivity_times_mean_free_path_1e-16_ohm_m2": 25.0, "lowest_plasma_frequency_eV": 2.55, "highest_plasma_frequency_eV": 2.74, "resistivity_times_mean_free_path_along_best_axis_1e-16_ohm_m2": 23.2, "resistivity_times_mean_free_path_along_worst_axis_1e-16_ohm_m2": 29.7}, "ground_state": {"method": "r²SCAN", "program": "dft", "energy_above_hull_meV_per_atom": 59, "magnetic_order": "antiferromagnetic"}, "notes_on_the_results": {"notes": ["The plasma frequency is 2.74 eV in the ab plane and 2.55 along c, with a root mean square of 2.68. On their own k-mesh, these sums have 0.37 states per eV and atom at the Fermi level.", "The resistivity times λ is 23.2 × 10⁻¹⁶ Ω m² in the ab plane and 29.7 along c, with a harmonic mean of 25.0."]}, "run_times": {"this_property": ["r²SCAN single point with band energies, 7 runs (16 atoms, 360 k-points, spin-polarised): from 45 s (bands at 42 k-points) to 6.1 min (bands at 540 k-points) on 16 vCPUs (Intel Xeon), summing to 20 min.", "BoltzTraP2, band interpolation and Boltzmann transport, 4 runs (16 atoms, 12 bands): from 4 s (42 irreducible k-points) to 6 s (540 irreducible k-points) on 4 vCPUs (Intel Xeon), summing to 19 s.", "Together these used 5.4 vCPU-hours."]}}